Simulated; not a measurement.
{"formula": "Ca5As4P4", "space_group": "C2/m", "property": "surface energy and band edges", "of": {"face": "(1 3 1)", "termination": "P, with As at 0.44 Å beneath it as cut"}, "method": {"name": "r²SCAN on a slab, with HSE06 for the band edges that are marked so", "program": "dft", "known_error": "In our tests on ten faces, ionisation energies were on average 0.4 eV off in HSE06 and 0.8 in r²SCAN, and up to 1.1 and 1.7 too low (MgO), and seven faces' affinities 0.3 and 0.4 eV off on average, and up to 0.9 and 1.2; the surface energy is untested."}, "notes": ["The band edges are the crystal's own, and leave out the face's states in the gap.", "The cut breaks 5.7 Ca–As (2.95 to 3.09 Å), 3.8 Ca–P (2.95 to 2.97 Å) and 1.9 As–P (2.29 Å) bonds per nm², for the two new faces together.", "The slab is bare and stoichiometric. A learned potential (PET-OMat) chose its cut and starting positions, from which r²SCAN relaxed it, with its middle held. A reconstruction may have been missed.", "The remaining notes are on the crystal's structure and ground state.", "The gap in r²SCAN is typically 20 to 30% too narrow, by our tests."], "structure": {"cell": {"a": 7.038, "b": 12.196, "c": 7.623, "beta": 108.37}, "sites": [["Ca", "2a", 0, 0, 0], ["Ca", "4g", 0, 0.3297, 0], ["Ca", "4h", 0, 0.1619, 0.5], ["As", "8j", 0.2349, 0.3439, 0.7406], ["P", "4i", 0.279, 0, 0.7402], ["P", "4i", 0.454, 0, 0.3394]], "relaxed_in": "r²SCAN", "starting_structure": "a calculated one, made by putting other elements into a structure from the Materials Project or the Crystallography Open Database and relaxing it with the learned potential PET-OMat", "slab": {"atoms": 78, "thickness_A": 17.7, "surface_cell": {"a": 9.53, "b": 11.89, "gamma": 68.4}}}, "values": {"surface_energy_J_per_m2": 0.58, "ionisation_energy_eV": 4.44, "electron_affinity_eV": 3.17, "ionisation_energy_hse06_eV": 4.68, "electron_affinity_hse06_eV": 3.0, "gap_at_face_eV": 1.0, "empty_surface_states_below_conduction_bottom_eV": 0.27, "tensile_surface_stress_averaged_over_directions_N_per_m": 0.6, "outer_atoms_move_out_from_slab_middle_A": {"P": -0.66}}, "ground_state": {"method": "r²SCAN", "program": "dft", "energy_above_hull_meV_per_atom": 0, "magnetic_order": "none"}, "run_times": {"this_property": ["The learned potential PET-OMat, first guess at the structure, which DFT may not use (13 atoms): 7 s on 4 vCPUs (AMD EPYC).", "The learned potential PET-OMat, screening and relaxations of candidate slabs, 3 runs (at most 128 atoms): from 50 s (1 face) to 7.8 min (15 faces) on 16 vCPUs (AMD EPYC), summing to 9.5 min.", "r²SCAN relaxation in a fixed cell, 9 runs (cell with vacuum): from 24 s (26 atoms, 9 k-points, 4 steps) to 2.1 min (78 atoms, 6 k-points, 6 steps) on 16 vCPUs (Intel Xeon), summing to 9.8 min.", "r²SCAN single point, 4 runs: from 12 s (13 atoms, 36 k-points) to 36 s (26 atoms, 4 k-points, cell with vacuum) on 4 vCPUs (Intel Xeon), summing to 1.9 min.", "r²SCAN single point, 12 runs: from 12 s (39 atoms, 9 k-points, cell with vacuum) to 1.7 min (39 atoms, 64 k-points, cell with vacuum) on 16 vCPUs (Intel Xeon), summing to 9.9 min.", "r²SCAN single point with band energies, 3 runs (cell with vacuum): from 35 s (39 atoms, 9 k-points, bands at 20 k-points) to 3.2 min (78 atoms, 9 k-points, bands at 14 k-points) on 16 vCPUs (Intel Xeon), summing to 6.6 min.", "r²SCAN single point with band energies, 2 runs (13 atoms, bands at 1 k-point): 8 s (3×3×3 k-mesh) and 14 s (4×4×4 k-mesh) on 4 vCPUs (Intel Xeon).", "HSE06 single point with band energies (13 atoms, 4×4×4 k-mesh, bands at 3 k-points): 53 s on 16 vCPUs (AMD EPYC).", "HSE06 single point, 4 runs (cell with vacuum): from 29 s (26 atoms, 4 k-points) to 5.2 min (52 atoms, 6 k-points) on 16 vCPUs (Intel Xeon), summing to 12 min.", "Together these used 13 vCPU-hours.", "These runs were for 4 cuts of its faces together."]}}